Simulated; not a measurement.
{"formula": "MnRhTaO6", "space_group": "P4_2nm", "property": "orbital make-up of the electronic states", "method": {"name": "r²SCAN+U (U = 1.7 eV on Mn), with Löwdin's projections of the states", "program": "our DFT code", "known_error": "In our tests on eleven compounds of Cr to Ni, VASP's U, which acts on other orbitals than our DFT code's, gave the d states 1 to 9 points more of the valence edge, in one made the lowest empty state another band's, and moved the d states' centre up by up to 0.4 eV and the anion's p down by up to 0.6 in the five where those were compared, while another choice of orbitals often changes a share by 10 to 60% of itself."}, "notes": ["Our DFT code projects the states on free atoms' orbitals, made orthogonal by Löwdin's method, and our own script averages over energy, so counts and shares are approximate.", "A shell's centre is the mean energy of the middle 80% of its filled states, over all its element's atoms, and its marks are the means around their 10% and 90% points. Its count includes its share of the bonds, so a formally empty shell has one too.", "What a shell has below the lowest energy that is counted, as in the 2s bands of N, O and F, is left out, so its count can be short.", "Energies are from the valence-band top, and states are counted down to −12 eV. A shell may have gaps between its marks, so its centre is a mean and needn't be a level. Weight in a distant band can pull a mark far out, and the centre too.", "The U lowers the filled states of the shell that it acts on and raises the empty ones, so these figures depend on its size.", "The shares of the highest filled and the lowest empty state are means over any states that are degenerate with them. Those within 0.3 eV can differ, since a flatter band nearby can outweigh that state.", "The rest of the states lies in shells that aren't named, such as most elements' outer s, or in no orbital, as between the atoms. Most metals' empty p shells aren't projected on, so their neighbours' counts and shares take in part of that weight.", "These states are calculated without spin–orbit coupling, which would split Ta 5d.", "The remaining notes are on the crystal's structure and ground state.", "In our tests on oxides, the gap in r²SCAN with a U missed measured ones by 0.5 eV on average, and was about as often too wide as too narrow.", "r²SCAN+U can choose the wrong magnetic order, or give one to a crystal that really has none."], "values": {"filled_shells": {"Mn 3d": {"electrons_per_atom": 4.8, "centre_eV": -4.99, "lower_mark_eV": -7.0, "upper_mark_eV": -2.2}, "Rh 4d": {"electrons_per_atom": 7.2, "centre_eV": -2.57, "lower_mark_eV": -6.5, "upper_mark_eV": -0.3}, "Ta 5d": {"electrons_per_atom": 2.3, "centre_eV": -5.18, "lower_mark_eV": -7.1, "upper_mark_eV": -2.0}, "O 2p": {"electrons_per_atom": 4.9, "centre_eV": -4.18, "lower_mark_eV": -6.7, "upper_mark_eV": -1.6}}, "shares_within_0.3_eV_of_the_valence_band_top_percent": {"Rh 4d": 54, "O 2p": 40, "Mn 3d": 3, "Ta 5d": 2, "the rest": 1}, "shares_within_0.3_eV_of_the_conduction_band_bottom_percent": {"Mn 3d": 42, "O 2p": 25, "Rh 4d": 17, "Ta 5d": 6, "the rest": 10}, "shares_of_the_highest_filled_state_percent": {"Rh 4d": 51, "O 2p": 45, "Ta 5d": 1, "Mn 3d": 1, "the rest": 1}, "shares_of_the_lowest_empty_state_percent": {"Mn 3d": 40, "Rh 4d": 25, "O 2p": 19, "Ta 5d": 4, "the rest": 12}}, "structure": {"cell": {"a": 4.61, "c": 8.92}, "sites": [["Mn", "2a", 0, 0, 0], ["Rh", "2a", 0, 0, 0.3366], ["Ta", "2a", 0, 0, 0.6613], ["O", "4c", 0.1928, 0.1928, 0.1602], ["O", "4c", 0.1896, 0.1896, 0.8365], ["O", "4c", 0.2099, 0.2099, 0.5064]], "relaxed_in": "r²SCAN+U (U = 1.7 eV on Mn)", "starting_structure": "a calculated one from the Alexandria database"}, "ground_state": {"method": "r²SCAN+U", "program": "our DFT code", "energy_above_hull_meV_per_atom": 22, "magnetic_order": "antiferromagnetic"}, "run_times": {"this_property": ["Our DFT code, r²SCAN+U single point with density of states (36 atoms, 112 k-points, 504-point k-mesh for the density of states, spin-polarised): 6.5 min on 16 vCPUs (AMD EPYC)."]}}